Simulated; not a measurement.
{"formula": "HoPt2Si", "space_group": "Pnma", "property": "Bader charges", "method": {"name": "r²SCAN, with Bader's analysis of the density", "program": "our DFT code", "known_error": "In our tests on ten compounds of lanthanides with 4f in the core, our DFT code's charge on the lanthanide was 0.03 to 0.08 e higher than VASP's, and no other element's differed by more."}, "notes": ["A Bader charge is not an oxidation state: in a salt it's usually smaller, and in an alloy it also counts how the atoms share the space.", "Our own script averages the atoms' charges, and gives any maximum of the density on a bond between two like atoms of a non-metal or metalloid to those atoms.", "Electrons between the atoms, as in an electride, count as an atom's unless the density has a maximum there.", "The values leave out spin–orbit coupling.", "The remaining notes are on the crystal's structure and ground state.", "Ho is calculated as trivalent, with its 4f electrons held in the core, so their moment and levels are left out. Its PAW file is pslibrary's, regenerated with an added f projector that was set by agreement with VASP.", "The ground state's values with spin–orbit coupling are our DFT code's without it, plus the changes that VASP finds in r²SCAN, since our DFT code can't add it with our PAW files that hold 4f electrons in the core."], "values": {"mean_charges_e": {"Ho": 1.74, "Pt": -1.21, "Si": 0.69}, "mean_basin_volumes_Å3": {"Ho": 14.5, "Pt": 21.4, "Si": 11.5}}, "structure": {"cell": {"a": 7.257, "b": 6.917, "c": 5.489}, "sites": [["Ho", "4c", 0.0262, 0.25, 0.1376], ["Pt", "8d", 0.1815, 0.0507, 0.5908], ["Si", "4c", 0.3792, 0.25, 0.8632]], "relaxed_in": "r²SCAN", "starting_structure": "a calculated one from the Materials Project"}, "ground_state": {"method": "r²SCAN", "program": "our DFT code", "energy_above_hull_meV_per_atom": 0, "magnetic_order_without_4f_moments": "none"}, "run_times": {"this_property": ["Our DFT code, r²SCAN single point with Bader charges (16 atoms, 336 k-points): 31 s on 16 vCPUs (AMD EPYC)."]}}